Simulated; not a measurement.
{"formula": "La2Hf2O7", "space_group": "Fd-3m", "property": "relaxed structure and ground state", "method": {"name": "rVV10", "program": "VASP 6.6.1", "in_general": "The crystal is relaxed with density functional theory in VASP, a plane-wave PAW code, using rVV10, a nonlocal van der Waals functional, with spin. DFT starts from a learned potential's guess (PET-MAD or PET-OMat) where that lies near the starting structure, and from the starting structure too where the guess goes far. A few collinear magnetic orders are tried wherever a moment survives, and the relaxation keeps the starting symmetry unless such an order lowers it. All this is at 0 K, for perfectly ordered crystals, without zero-point energy, spin–orbit coupling or a Hubbard U. VASP gives the energies, forces and stresses, and our own optimiser moves the atoms and the cell, with the stress corrected for the finite cutoff."}, "structure": {"origin_choice": 2, "cell": {"a": 10.875}, "sites": [["La", "16c", 0, 0, 0], ["Hf", "16d", 0.5, 0.5, 0.5], ["O", "8a", 0.125, 0.125, 0.125], ["O", "48f", 0.4195, 0.125, 0.125]], "relaxed_in": "rVV10", "starting_structure": "a calculated one from the Materials Project", "before_relaxation": {"space_group": "Fd-3m", "origin_choice": 2, "cell": {"a": 10.739}, "sites": [["La", "16c", 0, 0, 0], ["Hf", "16d", 0.5, 0.5, 0.5], ["O", "8a", 0.125, 0.125, 0.125], ["O", "48f", 0.4205, 0.125, 0.125]]}}, "values": {"volume_Å3_per_atom": 14.62, "density_g_per_cm3": 7.71, "formation_energy_eV_per_atom": -3.767, "band_gap_eV": 4.17, "least_direct_gap_eV": 4.19, "magnetic_order": "none"}, "notes_on_the_results": {"notes": ["Relaxed La₂Hf₂O₇: space group Fd-3m, 22 atoms in the primitive cell, 14.62 Å³ per atom, 7.71 g/cm³", "Neighbours: La has 8 O (2 at 2.35 and 6 at 2.66 Å, the nearest two 180° apart). Hf has 6 O at 2.11 Å [HfO₆ octahedron, angles 83 to 97°]. O1 has 4 La at 2.35 Å. O2 has 2 Hf at 2.11 Å (131° apart) and 2 La at 2.66 Å. The shortest La–La distance is 3.84 Å, La–Hf 3.84 Å and Hf–Hf 3.84 Å.", "Formation energy: −3.767 eV per atom, from double hcp La (space group P6_3/mmc), hcp Hf (space group P6_3/mmc) and O₂ molecules.", "Magnetism: no moments survive from a start with parallel spins.", "Band gap (rVV10): 4.17 eV, indirect, from Γ to a point near k = (0.89, 0, 0). The least direct gap is 4.19 eV, at Γ. Here k is in the reciprocal axes of the conventional cell."]}, "run_times": {"this_calculation": ["The learned potential PET-MAD, first guess at the structure, which DFT may not use (22 atoms): 8 s on 4 vCPUs (AMD EPYC).", "VASP, rVV10 single point, 2 runs (22 atoms): 1.8 min (16 k-points, spin-polarised, light settings) and 2.2 min (4×4×4 k-mesh) on 32 vCPUs (Intel Xeon).", "The learned potential PET-OMat, finite-difference Hessian to precondition DFT's relaxation (22 atoms): 8 s on 4 vCPUs (AMD EPYC).", "VASP, rVV10 relaxation (22 atoms, 16 k-points, 3 steps): 3.0 min on 32 vCPUs (Intel Xeon).", "VASP, rVV10 single point with band energies (22 atoms, 3×3×3 k-mesh, bands at 31 k-points): 6.2 min on 32 vCPUs (Intel Xeon).", "Together these used 7.0 vCPU-hours."]}}